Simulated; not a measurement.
{"formula": "Ba3P14", "space_group": "P2_1/c", "property": "surface energy and band edges", "of": {"face": "(0 1 0)", "termination": "half a plane of Ba, with P at 0.14 Å beneath it as cut"}, "method": {"name": "r²SCAN on a slab, with HSE06 for the band edges that are marked so", "program": "dft", "known_error": "In our tests on ten faces, ionisation energies were on average 0.4 eV off in HSE06 and 0.8 in r²SCAN, and up to 1.1 and 1.7 too low (MgO), and seven faces' affinities 0.3 and 0.4 eV off on average, and up to 0.9 and 1.2; the surface energy is untested."}, "notes": ["The band edges are the crystal's own, and leave out the face's states in the gap.", "The cut leaves half of one plane on each side, and a face that ends in a whole plane can have very different values.", "The cut breaks 11.9 Ba–P (3.29 to 3.51 Å) bonds per nm², for the two new faces together.", "The slab is bare and stoichiometric. A learned potential (PET-OMat) chose its cut and starting positions, from which r²SCAN relaxed it, with its middle held. A reconstruction may have been missed.", "The remaining notes are on the crystal's structure and ground state.", "The gap in r²SCAN is typically 20 to 30% too narrow, by our tests."], "values": {"surface_energy_J_per_m2": 0.4, "ionisation_energy_eV": 4.1, "electron_affinity_eV": 2.1, "ionisation_energy_hse06_eV": 4.36, "electron_affinity_hse06_eV": 1.91, "gap_at_face_eV": 1.86, "filled_surface_states_above_valence_top_eV": 0.15, "tensile_surface_stress_averaged_over_directions_N_per_m": -0.1, "outer_atoms_move_out_from_slab_middle_A": {"Ba": -0.3}}, "structure": {"cell": {"a": 6.563, "b": 13.136, "c": 12.097, "beta": 122.28}, "sites": [["Ba", "2a", 0, 0, 0], ["Ba", "4e", 0.1783, 0.1518, 0.3841], ["P", "4e", 0.0534, 0.1512, 0.6494], ["P", "4e", 0.263, 0.2247, 0.1431], ["P", "4e", 0.2807, 0.011, 0.686], ["P", "4e", 0.296, 0.0864, 0.8557], ["P", "4e", 0.3732, 0.7141, 0.7258], ["P", "4e", 0.3884, 0.6815, 0.5525], ["P", "4e", 0.4083, 0.5632, 0.8142]], "relaxed_in": "r²SCAN", "starting_structure": "a measured one from the Crystallography Open Database", "slab": {"atoms": 136, "thickness_A": 26.3, "surface_cell": {"a": 10.23, "b": 13.13, "gamma": 90.6}}}, "ground_state": {"method": "r²SCAN", "program": "dft", "energy_above_hull_meV_per_atom": 0, "magnetic_order": "none"}, "run_times": {"this_property": ["The learned potential PET-OMat, first guess at the structure, which DFT may not use (34 atoms): 10 s on 4 vCPUs (Intel Xeon).", "The learned potential PET-OMat, screening and relaxations of candidate slabs, 4 runs: from 98 s (at most 128 atoms, 1 face) to 5.7 min (at most 128 atoms, 12 faces) on 16 vCPUs (AMD EPYC), summing to 13 min.", "r²SCAN relaxation in a fixed cell, 5 runs (cell with vacuum): from 32 s (68 atoms, 3 k-points, 6 steps) to 2.6 min (102 atoms, 6 k-points, 9 steps) on 16 vCPUs (AMD EPYC), summing to 6.9 min.", "r²SCAN single point, 13 runs: from 12 s (34 atoms, 24 k-points) to 6.5 min (102 atoms, 45 k-points, cell with vacuum) on 16 vCPUs (AMD EPYC), summing to 15 min.", "r²SCAN single point with band energies, 2 runs (bands at 14 k-points, cell with vacuum): 3.1 min (102 atoms, 15 k-points) and 3.2 min (136 atoms, 4 k-points) on 16 vCPUs (AMD EPYC).", "r²SCAN single point with band energies, 2 runs (34 atoms, bands at 1 k-point): 21 s (12 k-points) and 21 s (8 k-points) on 4 vCPUs (AMD EPYC).", "HSE06 single point with band energies (34 atoms, 8 k-points, bands at 6 k-points): 43 s on 32 vCPUs (AMD EPYC).", "HSE06 single point (68 atoms, 2 k-points, cell with vacuum): 73 s on 16 vCPUs (AMD EPYC).", "Together these used 12 vCPU-hours.", "These runs were for 4 cuts of its faces together."]}}